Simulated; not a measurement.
{"formula": "Ca2In7Sn2", "space_group": "C2/m", "property": "Mössbauer parameters", "of": {"nucleus": "119Sn"}, "method": {"name": "r²SCAN", "program": "dft", "known_error": "In our tests its isomer shifts missed 27 measured ones by 0.12 mm/s on average, and its splittings were typically a quarter off, and too large for tin(II)."}, "notes": ["The parameters are for atoms at rest. Velocities are for the γ ray of 23.87 keV. The splitting has the sign of eQVzz, for the excited level's tabulated quadrupole moment Q of −132 mb (Stone, IAEA, INDC(NDS)-0833, 2021).", "The isomer shift is against CaSnO₃ or SnO₂, from the density at the nucleus by a straight line that is fitted to the measured shifts of 27 sites. How well it ranks similar crystals hasn't been tested.", "Spin–orbit coupling is left out, which can move the gradients at and beside In and Sn. In our tests it moved some heavy elements' by next to nothing, and Bi's in Bi₂Se₃ by over half.", "The remaining notes are on the crystal's structure and ground state.", "r²SCAN puts grey tin, the reference for Sn, about 0.1 eV per atom too far below white tin, the metal (against the real difference in Mehl et al., arXiv:2010.07168). So a metal's formation energy can be about 0.1 eV too high for each Sn atom, as our fit to measured intermetallics also finds, with a wide scatter. That changes its energy above the hull only where elemental Sn is a competing phase."], "values": {"sites": {"Sn": {"isomer_shift_mm_per_s": 2.37, "quadrupole_splitting_mm_per_s": -1.54, "Vzz_1e21_V_per_m2": 17.7, "asymmetry": 0.55, "Vzz_axis": "at 47° to its shortest bond (to In)"}}}, "structure": {"cell": {"a": 8.927, "b": 9.975, "c": 7.127, "beta": 108.09}, "sites": [["Ca", "4i", 0.2358, 0, 0.5013], ["In", "2a", 0, 0, 0], ["In", "4i", 0.3973, 0, 0.1374], ["In", "8j", 0.1719, 0.2564, 0.1672], ["Sn", "4h", 0, 0.2582, 0.5]], "relaxed_in": "r²SCAN", "starting_structure": "a calculated one from the Alexandria database"}, "ground_state": {"method": "r²SCAN", "program": "dft", "energy_above_hull_meV_per_atom": 86, "magnetic_order": "none"}, "notes_on_the_results": {"notes": ["By Löwdin's projections, Sn's valence shell holds 1.47 s and 2.72 p electrons, of which the p orbital along the axis of Vzz holds 0.73 electrons, and the two across it 0.99 each on average. These counts move charge from anions to cations, so they compare only between sites with like neighbours, and to about 0.03 electron. In our tests such counts followed large changes of a gradient, but not always those of about 10%. In a few test crystals an s electron was worth about +3.6 mm/s of shift, and a p electron −0.4."]}, "run_times": {"this_property": ["r²SCAN single point with electric field gradients, 2 runs (11 atoms): 12 s (288 k-points) and 24 s (640 k-points) on 16 vCPUs (AMD EPYC).", "r²SCAN single point (11 atoms, 288 k-points): 20 s on 16 vCPUs (AMD EPYC).", "Together these used 15 vCPU-minutes."]}}